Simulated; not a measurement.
{"formula": "ErPdSn", "space_group": "Pnma", "property": "electric field gradients and quadrupole couplings", "method": {"name": "r²SCAN", "program": "our DFT code", "known_error": "In our tests on 74 crystals, 83 quadrupole couplings of various elements lay typically 10% from the measured ones, and within 25% four times in five, though small ones can be far off."}, "notes": ["The gradients are for atoms at rest. Vzz is the tensor's principal value of largest size. A coupling is the size of eQVzz/h, for the isotope's tabulated quadrupole moment Q (Stone, IAEA, INDC(NDS)-0833, 2021).", "Spin–orbit coupling is left out, which can move the gradients at and beside Sn. In our tests it moved some heavy elements' by next to nothing, and Bi's in Bi₂Se₃ by over half.", "The gradient at Pd is what is left of large parts that cancel. In our repeats of gradients over 0.3 × 10²¹ V/m² that passed our other checks, our DFT code's and VASP's sizes differed by over a quarter at 3 of 36 sites of Pd and 12 of 55 of Pt.", "In our tests on five metals of lanthanides with 4f in the core, each relaxed in both codes, our DFT code's and VASP's gradients at atoms other than the lanthanide and Pt differed by up to a quarter, and small ones and their asymmetries by more.", "Any hyperfine field from the 4f moments of Er is left out.", "The remaining notes are on the crystal's structure and ground state.", "A real form can lie above another if it is made at high pressure or temperature. DFT can also misrank two forms, as r²SCAN puts rutile above anatase, and hcp Co above bcc.", "Er is calculated as trivalent, with its 4f electrons held in the core, so their moment and levels are left out. Its PAW file is pslibrary's, regenerated with an added f projector that was set by agreement with VASP.", "The ground state's values with spin–orbit coupling are our DFT code's without it, plus the changes that VASP finds in r²SCAN, since our DFT code can't add it with our PAW files that hold 4f electrons in the core."], "caution": "Some of these results are doubtful; see the notes after them.", "values": {"sites": {"Er": {"Vzz_1e21_V_per_m2": null}, "Pd": {"Vzz_1e21_V_per_m2": 4.7, "asymmetry": 0.23, "Vzz_axis": "along a (towards a neighbouring Sn)", "isotope": "105Pd", "quadrupole_coupling_size_MHz": 75.0, "highest_NQR_line_MHz": 22.3}, "Sn": {"Vzz_1e21_V_per_m2": 12.0, "asymmetry": 0.02}}}, "structure": {"cell": {"a": 7.116, "b": 4.597, "c": 7.888}, "sites": [["Er", "4c", 0.0092, 0.25, 0.2081], ["Pd", "4c", 0.2962, 0.25, 0.9172], ["Sn", "4c", 0.1976, 0.25, 0.5884]], "relaxed_in": "r²SCAN", "starting_structure": "a calculated one from the Materials Project"}, "ground_state": {"method": "r²SCAN", "program": "our DFT code", "energy_above_hull_meV_per_atom": 14, "magnetic_order_without_4f_moments": "none"}, "notes_on_the_results": {"notes": ["In 10²¹ V/m², Vzz comes out as −2.66 (asymmetry 0.24) at Er. That isn't given as a value, since the 4f electrons are frozen as a round shell, which leaves out their own gradient.", "By Löwdin's projections, Pd's d orbitals hold 9.30 electrons, and dxy + dx²−y² − (dxz + dyz)/2 − dz² is −0.03, with z along the axis of Vzz. These counts move charge from anions to cations, so they compare only between sites with like neighbours, and to about 0.03 electron. A positive imbalance makes Vzz more positive, but uneven p orbitals, which aren't counted, often outweigh it.", "At Sn, a coarser mesh of k-points may change the gradient by up to a quarter, or by 0.04 × 10²¹ V/m² where it is small.", "The remaining notes are on the crystal's structure and ground state.", "The crystal lies 14 meV per atom above another structure of this formula, one from the Materials Project in space group P-62m."]}, "run_times": {"this_property": ["Our DFT code, r²SCAN single point with electric field gradients, 2 runs (12 atoms): 13 s (360 k-points) and 26 s (672 k-points) on 16 vCPUs (AMD EPYC).", "Our DFT code, r²SCAN single point (12 atoms, 360 k-points): 21 s on 16 vCPUs (AMD EPYC).", "Together these used 16 vCPU-minutes."]}}